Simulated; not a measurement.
{"formula": "SrIr2CuGa4", "space_group": "R-3m", "property": "relaxed structure and formation energy", "method": {"name": "r²SCAN", "program": "dft", "known_error": "On alloys and other crystals with few anions or none in our tests, it missed measured formation enthalpies by 0.05 eV per atom and volumes by 1.5% on average. Its competing phases and elements may have used any of our builds. Put on one zero, their energies agreed within 0.13 meV per atom in nine of ten, but about one magnetic run in fifty ended in another state."}, "notes": ["A learned potential took the relaxation's first steps, and DFT finished it. No distortion of lower symmetry was looked for, except any that an order of spins or orbitals brings, so the crystal may be unstable against one.", "The values with spin–orbit coupling rest on a further run, with no atom moved. All the others leave it out.", "The hull is built from a list of measured and predicted phases of these elements, in the same method. Most of those were relaxed by a learned potential and then loosely by DFT, which in a few left the potential's cell as it was.", "In our tests the cohesive energies of 22 transition metals missed by 0.4 eV per atom on average, and a compound carries its elements' errors in proportion.", "The states at the Fermi level are averaged over about 0.1 eV.", "A label such as Ga1 counts that element's sites, in the structure's order.", "The formation energy is relative to fcc Sr (ferromagnetic in r²SCAN, unlike the real metal; the moments lower that metal by about 8 meV per Sr atom), fcc Ir, fcc Cu and α-Ga.", "Our list of phases has no other structure of this formula, so none was compared."], "structure": {"cell": {"a": 4.238, "c": 27.689}, "sites": [["Sr", "3a", 0, 0, 0], ["Ir", "6c", 0, 0, 0.2249], ["Cu", "3b", 0, 0, 0.5], ["Ga", "6c", 0, 0, 0.1322], ["Ga", "6c", 0, 0, 0.4076]], "relaxed_in": "r²SCAN", "before_relaxation": {"source": "a calculated one from the Alexandria database", "space_group": "R-3m", "cell": {"a": 4.287, "c": 27.713}, "sites": [["Sr", "3a", 0, 0, 0], ["Ir", "6c", 0, 0, 0.2264], ["Cu", "3b", 0, 0, 0.5], ["Ga", "6c", 0, 0, 0.1321], ["Ga", "6c", 0, 0, 0.4067]]}}, "values": {"formation_energy_eV_per_atom": -0.43, "energy_above_hull_meV_per_atom": 103, "cohesive_energy_eV_per_atom": 4.34, "band_gap_eV": 0.0, "states_at_fermi_level_per_eV_per_atom": 0.5, "unenhanced_sommerfeld_coefficient_mJ_per_K2_per_mol_of_atoms": 1.19, "density_g_per_cm3": 9.42, "volume_Å3_per_atom": 17.95, "magnetic_order": "none", "formation_energy_with_spin_orbit_eV_per_atom": -0.421, "band_gap_with_spin_orbit_eV": 0.0, "states_at_fermi_level_with_spin_orbit_per_eV_per_atom": 0.52, "dimensions_of_bonding": 3, "is_polar": false, "nearest_neighbours_Å": {"Ir–Ga": 2.53, "Cu–Ga": 2.56, "Sr–Ga": 3.2}, "neighbours": {"Sr": "6 Ga at 3.20 Å", "Ir": "7 Ga (3 at 2.53, 1 at 2.57 and 3 at 2.62 Å) and 3 Cu at 2.93 Å", "Cu": "8 Ga (2 at 2.56 and 6 at 2.63 Å) and 6 Ir at 2.93 Å", "Ga1": "4 Ir (3 at 2.53 and 1 at 2.57 Å), 3 Cu at 2.63 Å and 3 Ga at 2.93 Å", "Ga2": "1 Cu at 2.56 Å, 3 Ir at 2.62 Å, 3 Ga at 2.93 Å and 3 Sr at 3.20 Å"}, "shortest_distances_of_other_pairs_Å": {"Sr–Ir": 3.87}, "lowest_mixture_of_other_formulas": [{"formula": "SrIr2Ga3", "space_group": "Cmcm", "share_of_atoms": 0.493, "formation_energy_eV_per_atom": -0.643, "structure_is_from": "OQMD"}, {"formula": "Sr2Ir3Ga9", "space_group": "C2/c", "share_of_atoms": 0.3, "formation_energy_eV_per_atom": -0.584, "structure_is_from": "Alexandria"}, {"formula": "Cu5Ga", "space_group": "P-62m", "share_of_atoms": 0.15, "formation_energy_eV_per_atom": -0.075, "structure_is_by_analogy": true}, {"formula": "Ir3Ga5", "space_group": "P-4n2", "share_of_atoms": 0.057, "formation_energy_eV_per_atom": -0.517, "structure_is_from": "the Materials Project"}], "energy_above_that_mixture_meV_per_atom": 103}, "notes_on_the_results": {"notes": ["No lower state came from starting with parallel or opposed spins."]}, "run_times": {"relaxation_and_ground_state": ["The learned potential PET-MAD, first guess at the structure, which DFT may not use (8 atoms): 11 s on 4 vCPUs (Intel Xeon).", "r²SCAN single point, 8 runs (8 atoms): from 10 s (81 k-points, spin-polarised) to 38 s (338 k-points, spin-polarised, light settings) on 4 vCPUs (Intel Xeon), summing to 2.9 min.", "r²SCAN single point, 4 runs (16 atoms, spin-polarised, light settings): from 12 s (169 k-points) to 33 s (196 k-points) on 16 vCPUs (Intel Xeon), summing to 91 s.", "r²SCAN relaxation (8 atoms, 338 k-points, 6 steps): 10 s on 16 vCPUs (AMD EPYC).", "r²SCAN single point with band energies (8 atoms, 392 k-points, bands at 180 k-points): 8 s on 16 vCPUs (AMD EPYC).", "r²SCAN single point with density of states (8 atoms, 196 k-points, 1,568-point k-mesh for the density of states): 30 s on 4 vCPUs (Intel Xeon).", "r²SCAN+SOC single point with density of states (8 atoms, 196 k-points, 1,568-point k-mesh for the density of states): 19 s on 16 vCPUs (AMD EPYC).", "Together these used 49 vCPU-minutes."]}}